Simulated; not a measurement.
{"formula": "Mg(OH)2", "space_group": "P-3m1", "property": "relaxed structure and ground state", "method": {"name": "LAK", "program": "VASP 6.6.1", "in_general": "The crystal is relaxed with density functional theory in VASP, a plane-wave PAW code, using LAK, a meta-GGA functional, with spin. DFT starts from a learned potential's guess (PET-MAD or PET-OMat) where that lies near the starting structure, and from the starting structure too where the guess goes far. A few collinear magnetic orders are tried wherever a moment survives, and the relaxation keeps the starting symmetry unless such an order lowers it. All this is at 0 K, for perfectly ordered crystals, without zero-point energy, spin–orbit coupling, a Hubbard U or long-range dispersion forces. VASP gives the energies, forces and stresses, and our own optimiser moves the atoms and the cell, with the stress corrected for the finite cutoff."}, "structure": {"cell": {"a": 3.146, "c": 4.702}, "sites": [["Mg", "1a", 0, 0, 0], ["O", "2d", "1/3", "2/3", 0.2195], ["H", "2d", "1/3", "2/3", 0.4234]], "relaxed_in": "LAK", "starting_structure": "a measured one from the Crystallography Open Database", "before_relaxation": {"space_group": "P-3m1", "cell": {"a": 3.142, "c": 4.766}, "sites": [["Mg", "1a", 0, 0, 0], ["O", "2d", "1/3", "2/3", 0.2216], ["H", "2d", "1/3", "2/3", 0.4303]]}}, "values": {"volume_Å3_per_atom": 8.06, "density_g_per_cm3": 2.4, "formation_energy_eV_per_atom": -1.91, "band_gap_eV": 5.2, "least_direct_gap_eV": 5.2, "magnetic_order": "none"}, "measured": ["Measured at an unlisted temperature: a = 3.142 Å and c = 4.766 Å (Neues Jahrbuch für Mineralogie. Monatshefte, page 137, 1967; COD 1000054). The relaxed volume is 1.1% smaller. In the measured cell, the relaxed fractional coordinates put every atom within 0.04 Å of its measured place."], "notes_on_the_results": {"notes": ["Relaxed Mg(OH)₂: space group P-3m1, 5 atoms in the primitive cell, 8.06 Å³ per atom, 2.40 g/cm³", "Neighbours: Mg has 6 O at 2.09 Å [MgO₆ octahedron, angles 82 to 98°]. O has 1 H at 0.96 Å and 3 Mg at 2.09 Å. H has 1 O at 0.96 Å, and faces 3 O at 2.47 Å (O–H···O 133°). The shortest Mg–Mg distance is 3.15 Å.", "The strongest bonds, judged by their lengths, form layers, and the shortest contact between those is H–H at 1.95 Å. Between atoms other than H it is O–O at 3.20 Å.", "Formation energy: −1.910 eV per atom, from hcp Mg (space group P6_3/mmc), O₂ molecules and H₂ molecules.", "Magnetism: no moments survive from a start with parallel spins.", "Band gap (LAK): 5.20 eV, direct, at Γ."]}, "run_times": {"this_calculation": ["VASP, LAK single point (5 atoms, 144 k-points, spin-polarised, light settings): 60 s on 4 vCPUs (AMD EPYC).", "The learned potential PET-OMat, finite-difference Hessian to precondition DFT's relaxation, 2 runs (5 atoms): 9 to 10 s each on 4 vCPUs (AMD EPYC).", "VASP, LAK relaxation, 2 runs (5 atoms, 3 steps): 1.7 min (144 k-points) and 2.2 min (700 k-points) on 4 vCPUs (AMD EPYC).", "VASP, LAK single point with band energies (5 atoms, 245 k-points, bands at 196 k-points): 1.8 min on 4 vCPUs (AMD EPYC).", "Together these used 28 vCPU-minutes."]}}